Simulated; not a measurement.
{"formula": "C7H7NS4W", "space_group": "P-1", "property": "refractive index and optical absorption", "method": {"name": "r²SCAN+rVV10 by independent particles, moved to HSE06's gap, without excitons, local fields, phonons or spin–orbit coupling", "program": "dft", "known_error": "In our tests on three crystals of molecules or rare-gas atoms the refractive index was 6 to 9% too high, partly because their relaxed cells are denser than the measured ones."}, "notes": ["If p, d or f levels of W form a band edge, spin–orbit coupling mixes them, which can brighten a weak or forbidden transition, though not one that parity forbids, and can shrink the spread between polarisations.", "The onsets rest on HSE06's gap, which is too narrow in such crystals, and leave out excitons, which lower a real edge and so take back much of that error, or reverse it. In our two tests, that gap lay 0.3 and 0.4 eV above the measured edge of absorption.", "Coordinates of k are in the reciprocal axes of the conventional cell."], "caution": "The crystal's structure or ground state is in some doubt; see the notes after the results.", "structure": {"cell": {"a": 7.49, "b": 8.498, "c": 9.387, "alpha": 73.13, "beta": 74.86, "gamma": 64.94}, "sites": [["N", "2i", 0.0633, 0.0301, 0.2476], ["H", "2i", 0.076, 0.2909, 0.8788], ["H", "2i", 0.259, 0.6128, 0.1915], ["H", "2i", 0.2655, 0.6488, 0.8958], ["H", "2i", 0.321, 0.9808, 0.8637], ["H", "2i", 0.4095, 0.7284, 0.7329], ["H", "2i", 0.4396, 0.6714, 0.3513], ["H", "2i", 0.5054, 0.8147, 0.1877], ["W", "2i", 0.1606, 0.2237, 0.2989], ["C", "2i", 0.0368, 0.1998, 0.8444], ["C", "2i", 0.1187, 0.9168, 0.7894], ["C", "2i", 0.15, 0.7461, 0.1944], ["C", "2i", 0.1727, 0.0294, 0.8357], ["C", "2i", 0.1952, 0.8627, 0.2418], ["C", "2i", 0.259, 0.7316, 0.7818], ["C", "2i", 0.3918, 0.8083, 0.288], ["S", "2i", 0.1861, 0.6319, 0.6716], ["S", "2i", 0.1914, 0.3495, 0.4537], ["S", "2i", 0.2945, 0.3131, 0.0741], ["S", "2i", 0.3842, 0.9495, 0.4032]], "relaxed_in": "r²SCAN+rVV10", "starting_structure": "a measured one from the Crystallography Open Database"}, "values": {"refractive_index_at_long_wavelengths": 2.22, "electronic_permittivity": 4.91, "refractive_index_at_589_nm": 2.41, "refractive_index_at_589_nm_by_polarisation": {"at 47° from b": 2.23, "at 41° from a": 2.4, "at 33° from c": 2.59}, "birefringence_at_long_wavelengths": 0.282, "birefringence_at_589_nm": 0.365, "abbe_number": null, "onset_of_direct_absorption_at_1_per_μm_eV": 2.3, "onset_above_band_gap_eV": 0.09, "onset_of_direct_absorption_at_10_per_μm_eV": 3.12, "direct_absorption_at_589_nm_per_μm": 0, "efficiency_of_an_ideal_solar_cell_0.5_μm_thick_by_direct_absorption_percent": 14.1}, "ground_state": {"method": "r²SCAN+rVV10", "program": "dft", "energy_above_hull_meV_per_atom": 172, "magnetic_order": "none"}, "notes_on_the_results": {"notes": ["Every transition is moved up by 0.63 eV, which makes the least direct gap 2.27 eV, as in HSE06. The band gap in HSE06 is 2.21 eV, and without phonons nothing is absorbed between the two.", "The transition across r²SCAN+rVV10's least direct gap, at a point near k = (0.33, 0.38, 0.59), is weak: its Kane energy 2|p|²/m is 0.04 eV, as a mean over polarisations. The first transition at that point whose mean Kane energy is 1 eV or more lies 1.13 eV higher.", "Some polarisation reaches 1 per μm at 2.27 eV, and each has done so by 2.69 eV. But they don't all reach it at once until 3.10 eV.", "Up to 9 eV, the mean ε₂, smoothed by 0.1 eV, has peaks of 4.7 at 3.4 eV, 4.8 at 3.7 eV, 4.5 at 5.1 eV and 3.9 at 7.5 eV.", "The mean index rises by 0.1584 from 656 to 486 nm, for an Abbe number of 8.9, which doesn't count, since the crystal absorbs at or near those wavelengths.", "Sunlight (AM1.5G) offers 10.5 mA/cm² above the band gap of 2.21 eV, of which a film 500 nm thick on a mirror, with no reflection at its front, absorbs 8.0 by direct transitions. With only the radiative loss of a perfect absorber with that gap, a film's efficiency would be 14.1%.", "The remaining notes are on the crystal's structure and ground state.", "In our tests on crystals of molecules, so narrow a gap in r²SCAN+rVV10 was typically 25 to 40% narrower than HSE06's."]}, "run_times": {"this_property": ["HSE06 single point with band energies (40 atoms, 3×3×3 k-mesh, bands at 8 k-points): 41 s on 32 vCPUs (Intel Xeon).", "r²SCAN+rVV10 single point with independent-particle optics (40 atoms, 48 k-points, 201 bands, k·p interpolation between the k-points): 47 s on 16 vCPUs (Intel Xeon).", "r²SCAN+rVV10 single point with independent-particle optics (40 atoms, 48 k-points, 1 k-point for the optics, 66 empty bands): 47 s on 16 vCPUs (Intel Xeon).", "Together these used 47 vCPU-minutes."]}}